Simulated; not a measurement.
{"formula": "In2GaAlTe4", "space_group": "C2", "property": "electric field gradients and quadrupole couplings", "method": {"name": "r²SCAN+rVV10", "program": "dft", "known_error": "In our tests on 74 crystals, 83 quadrupole couplings of various elements lay typically 10% from the measured ones, and within 25% four times in five, though small ones can be far off."}, "notes": ["The gradients are for atoms at rest. Vzz is the tensor's principal value of largest size. A coupling is the size of eQVzz/h, for the isotope's tabulated quadrupole moment Q (Stone, IAEA, INDC(NDS)-0833, 2021). A site's number counts its element's sites in the structure's order.", "Spin–orbit coupling is left out, which can move the gradients at and beside In and Te. In our tests it moved some heavy elements' by next to nothing, and Bi's in Bi₂Se₃ by over half.", "The remaining notes are on the crystal's structure and ground state.", "Without spin–orbit coupling, a narrow gap in r²SCAN+rVV10 of a compound of Sb, Te, Hg or Tl can be too wide as well as too narrow."], "caution": "Some of these results are doubtful; see the notes after them.", "structure": {"cell": {"a": 8.89, "b": 10.439, "c": 7.126, "beta": 128.2}, "sites": [["In", "2a", 0, 0, 0], ["In", "2b", 0, 0.2508, 0.5], ["Ga", "2a", 0, 0.4194, 0], ["Al", "2b", 0, 0.6703, 0.5], ["Te", "4c", 0.2071, 0.5295, 0.429], ["Te", "4c", 0.2175, 0.7795, 0.9253]], "relaxed_in": "r²SCAN+rVV10", "starting_structure": "a calculated one from the Alexandria database"}, "values": {"sites": {"In1": {"Vzz_1e21_V_per_m2": 1.52, "asymmetry": 0.88, "isotope": "115In", "quadrupole_coupling_size_MHz": 28.3, "highest_NQR_line_MHz": 4.41}, "In2": {"Vzz_1e21_V_per_m2": 1.39, "asymmetry": 0.66, "isotope": "115In", "quadrupole_coupling_size_MHz": 25.9, "highest_NQR_line_MHz": 4.17}, "Ga": {"Vzz_1e21_V_per_m2": -2.0, "asymmetry": 0.53, "isotope": "69Ga", "quadrupole_coupling_size_MHz": 8.26, "highest_NQR_line_MHz": 4.32}, "Al": {"Vzz_1e21_V_per_m2": -0.81, "asymmetry": 0.67, "Vzz_axis": "at 46° to its shortest bond (to Te)", "isotope": "27Al", "quadrupole_coupling_size_MHz": 2.87, "highest_NQR_line_MHz": 0.803}, "Te1": {"Vzz_1e21_V_per_m2": 28.6, "asymmetry": 0.66}, "Te2": {"Vzz_1e21_V_per_m2": -23.4, "asymmetry": 0.94}}}, "ground_state": {"method": "r²SCAN+rVV10", "program": "dft", "energy_above_hull_meV_per_atom": 118, "magnetic_order": "none"}, "notes_on_the_results": {"notes": ["By Löwdin's projections, Al's p orbital along the axis of Vzz holds 0.64 electrons, and the two across it 0.60 each on average. These counts move charge from anions to cations, so they compare only between sites with like neighbours, and to about 0.03 electron. In our tests an imbalance of under 0.2 electron followed the gradient poorly.", "Where the asymmetry is near 1, Vzz's sign and axis say little."]}, "run_times": {"this_property": ["r²SCAN+rVV10 single point with electric field gradients (8 atoms, 168 k-points): 35 s on 4 vCPUs (AMD EPYC).", "r²SCAN+rVV10 single point (8 atoms, 168 k-points): 42 s on 4 vCPUs (AMD EPYC).", "Together these used 5.1 vCPU-minutes."]}}